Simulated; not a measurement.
{"formula": "AgIr(SO4)2", "space_group": "C2/m", "property": "point defect", "of": {"defect": "interstitial Ir"}, "method": {"name": "HSE06 supercell at one k-point, with the atoms held where r²SCAN left them after a search in PBEsol, and corrected for its size", "program": "VASP 6.6.1, with our DFT code for the band gap and the permittivities, and pydefect 0.10.1 for the correction"}, "notes": ["Charges from +3 to −1 were calculated, in a supercell of 96 atoms whose images lie 10.5 Å apart. There, at one mean-value k-point, away from Γ, VASP relaxed 17 defect structures with PBEsol, and then, with r²SCAN, the best at each charge that the defect held. A relaxation stops, often at its first step in the second functional, once it is predicted to gain under 4 meV more in the first or 8 meV in the second, and that gain is counted. One that runs out of steps may have up to 50 meV left. The size correction (after Kumagai and Oba) uses a static permittivity of 5.0 to 9.9 by axis.", "Each charge's spin was chosen at a k-point that splits degenerate levels, and in PBEsol unless another came close there, so a higher one may be the true one. Only its likeliest places were calculated, so a lower one may have been missed. Only the nearest neighbours are listed, so longer bonds may be left out.", "The remaining notes are on the crystal's structure and ground state.", "r²SCAN puts Cu's and Ag's filled d levels too high, so such a compound's gap is typically 0.8 to 1.5 eV too narrow, and can close."], "caution": "Some of these results are doubtful; see the notes after them.", "values": {"host_band_gap_eV": 3.62, "stable_charges": [3, 0, -1], "transition_levels": [{"charges": "+3/0", "above_valence_band_eV": 0.29, "below_conduction_band_eV": 3.33}, {"charges": "0/-1", "above_valence_band_eV": 3.11, "below_conduction_band_eV": 0.51}]}, "structure": {"cell": {"a": 7.971, "b": 5.164, "c": 7.334, "beta": 93.21}, "sites": [["Ag", "2a", 0, 0, 0], ["Ir", "2c", 0, 0, 0.5], ["S", "4i", 0.3666, 0, 0.7143], ["O", "4i", 0.2544, 0, 0.5464], ["O", "4i", 0.2884, 0, 0.8865], ["O", "8j", 0.0209, 0.2643, 0.2932]], "relaxed_in": "r²SCAN", "starting_structure": "a calculated one, made by putting other elements into a structure from the Materials Project or the Crystallography Open Database and relaxing it with the learned potential PET-OMat"}, "ground_state": {"method": "r²SCAN", "program": "our DFT code", "energy_above_hull_meV_per_atom": 0, "magnetic_order": "none"}, "notes_on_the_results": {"notes": ["VASP then ran HSE06 on five of the defect's structures and on the perfect cell, with the atoms held. Those are the states that were stable in r²SCAN or might become so, with any other spin that lay lowest in PBEsol but that neither of the two could hold, and the hybrid hasn't tested any other charge. The valence-band top is the perfect cell's highest level, moved by r²SCAN's step from its k-point to the true top, and the gap of 3.6 eV is HSE06's by our DFT code. These values leave out spin–orbit coupling, which hardly changes the ground state's gap.", "As the Fermi level rises through the gap, the defect's charge goes from +3 to 0, then −1. (+3/0) lies 0.29 eV above the valence-band top and 3.33 eV below the conduction-band bottom. It takes more than one electron at once (negative U), and there the charge +2 lies 1.03 eV higher and +1 lies 0.29 eV higher. (0/−1) lies 3.11 eV above the valence-band top and 0.51 eV below the conduction-band bottom.", "Counting from the valence-band top, the study from r²SCAN's energies, in the same gap, has (+3/+2) at 0.07 eV; (+2/0) at 0.23 eV; (0/−1) at 3.01 eV.", "At a charge of +3, it has 6 O at 2.06 to 2.19 Å. At a charge of 0, with one unpaired electron and 88% of the atoms' spin on one Ir and one O, it has 3 O at 1.84 to 2.24 Å and 1 S at 2.18 Å, and 3 O atoms have moved 0.8 to 1.0 Å away from it. At a charge of −1, it has 3 O at 1.88 to 2.28 Å and 1 S at 2.12 Å, and 2 O atoms have moved 1.0 Å off their sites.", "At a charge of +1, HSE06 leaves a force of 1.0 eV/Å, net of any in the perfect cell, on an atom of a localised state that misses being stable by 0.29 eV, so that state might gain up to some tenths of an eV by relaxing.", "Where Ir has a partly filled d or f shell, its levels are less sure, since its structures and spins come from semilocal functionals, and a hybrid too can misplace such a shell. That near the valence-band top, and at so high a charge, (+3/0) may not lie in the gap at all, given the error of the correction for the cell's size.", "In the study in r²SCAN, the last hole at a charge of +3 is bound hardly more deeply, if at all, than one that traps itself in the perfect crystal, which gains 0.31 eV with its self-interaction avoided. So it may belong or pass to the host, and that charge may not be stable. In the study in r²SCAN, the last electron at a charge of −1 is bound hardly more deeply, if at all, than one that traps itself in the perfect crystal, which gains 0.82 eV with its self-interaction avoided. So it may belong or pass to the host, and that charge may not be stable. In such a compound of Ir, HSE06's gap may be too wide as well as too narrow, and the levels' depths err with it."], "on_the_method": {"known_error": "This sort of defect wasn't checked systematically, but donors' levels deeper than 0.1 eV were 0.3 eV from measured ones on average, and anion vacancies' 0.5 eV."}}, "run_times": {"this_property": ["Our DFT code, r²SCAN single point (12 atoms, 64 k-points): 7 s on 4 vCPUs (Intel Xeon 6975P-C).", "Our DFT code, HSE06 single point with band energies (12 atoms, 64 k-points, bands at 3 k-points): 55 s on 16 vCPUs (Intel Xeon).", "Our DFT code, r²SCAN single point with band energies (12 atoms, 147 k-points, bands at 4 k-points): 7 s on 4 vCPUs (AMD EPYC 9R45).", "Our DFT code, r²SCAN DFPT Γ-point phonons, permittivity and Born charges with their ground state (12 atoms, 96 k-points, further k-points of its own for the field's response): 40 s on 16 vCPUs (AMD EPYC).", "pydefect, finite-size charge corrections, 23 runs: 2 to 5 s each on 4 vCPUs, summing to 54 s.", "Its runs, timed or not, include those on the perfect crystal, and the semilocal search for the defect's structures."]}}